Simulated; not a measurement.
{"formula": "RhPd2Pt", "space_group": "P4/mmm", "property": "relaxed structure and formation energy", "method": {"name": "r²SCAN", "program": "dft", "known_error": "On alloys and other crystals with few anions or none in our tests, it missed measured formation enthalpies by 0.05 eV per atom and volumes by 1.5% on average. Its competing phases and elements may have used any of our builds. Put on one zero, their energies agreed within 0.13 meV per atom in nine of ten, but about one magnetic run in fifty ended in another state."}, "notes": ["A learned potential took the relaxation's first steps, and DFT finished it. No distortion of lower symmetry was looked for, except any that an order of spins or orbitals brings, so the crystal may be unstable against one.", "The values with spin–orbit coupling rest on a further run, with no atom moved and the spins started along c. All the others leave it out.", "The hull is built from a list of measured and predicted phases of these elements, in the same method. Most of those were relaxed by a learned potential and then loosely by DFT, which in a few left the potential's cell as it was.", "In our tests the cohesive energies of 22 transition metals missed by 0.4 eV per atom on average, and a compound carries its elements' errors in proportion.", "The states at the Fermi level are averaged over about 0.1 eV.", "The formation energy is relative to fcc Rh, fcc Pd (ferromagnetic in r²SCAN, unlike the real metal; the moments lower that metal by about 10 meV per Pd atom) and fcc Pt.", "Our list of phases has no other structure of this formula, so none was compared.", "The magnetic orders were compared without spin–orbit coupling, which is strong on Rh, and can change which is lowest.", "r²SCAN can give a metal moments that are too large, or that the real one lacks, and can choose the wrong order."], "structure": {"cell": {"a": 3.876, "c": 3.946}, "sites": [["Rh", "1a", 0, 0, 0], ["Pd", "2e", 0, 0.5, 0.5], ["Pt", "1c", 0.5, 0.5, 0]], "relaxed_in": "r²SCAN", "before_relaxation": {"source": "a calculated one from the Alexandria database", "space_group": "P4/mmm", "cell": {"a": 3.932, "c": 3.905}, "sites": [["Rh", "1a", 0, 0, 0], ["Pd", "2e", 0, 0.5, 0.5], ["Pt", "1c", 0.5, 0.5, 0]]}}, "values": {"formation_energy_eV_per_atom": 0.035, "energy_above_hull_meV_per_atom": 60, "cohesive_energy_eV_per_atom": 4.8, "band_gap_eV": 0.0, "states_at_fermi_level_per_eV_per_atom": 1.3, "unenhanced_sommerfeld_coefficient_mJ_per_K2_per_mol_of_atoms": 3.06, "density_g_per_cm3": 14.31, "volume_Å3_per_atom": 14.82, "magnetic_order": "ferromagnetic", "kind_of_order_is_decided_in_this_method": true, "net_moment_μB_per_formula_unit": 2.45, "formation_energy_with_spin_orbit_eV_per_atom": 0.031, "band_gap_with_spin_orbit_eV": 0.0, "states_at_fermi_level_with_spin_orbit_per_eV_per_atom": 1.42, "dimensions_of_bonding": 3, "is_polar": false, "nearest_neighbours_Å": {"Pd–Pd": 2.74, "Rh–Pt": 2.74}, "neighbours": {"Rh": "4 Pt at 2.74 Å and 8 Pd at 2.77 Å [cuboctahedron]", "Pd": "4 Pd at 2.74 Å, 4 Rh at 2.77 Å and 4 Pt at 2.77 Å [cuboctahedron]", "Pt": "4 Rh at 2.74 Å and 8 Pd at 2.77 Å [cuboctahedron]"}, "shortest_distances_of_other_pairs_Å": {"Rh–Rh": 3.88, "Pt–Pt": 3.88}, "lowest_mixture_of_other_formulas": [{"formula": "Pd3Pt", "space_group": "Cmmm", "share_of_atoms": 0.667, "formation_energy_eV_per_atom": -0.026, "structure_is_by_analogy": true}, {"formula": "Rh3Pt", "space_group": "I4/mmm", "share_of_atoms": 0.333, "formation_energy_eV_per_atom": -0.023, "structure_is_from": "the Materials Project"}], "energy_above_that_mixture_meV_per_atom": 60}, "run_times": {"relaxation_and_ground_state": ["The learned potential PET-MAD, first guess at the structure, which DFT may not use (4 atoms): 12 s on 4 vCPUs (AMD EPYC).", "r²SCAN single point, 14 runs: from 7 s (4 atoms, 588 k-points, light settings) to 29 s (8 atoms, 300 k-points, spin-polarised, light settings) on 4 vCPUs (Intel Xeon), summing to 3.7 min.", "r²SCAN single point (8 atoms, 1,728 k-points, spin-polarised): 15 s on 16 vCPUs (AMD EPYC).", "r²SCAN relaxation, 2 runs (4 atoms): 15 s (588 k-points, 6 steps) and 26 s (600 k-points, spin-polarised, 5 steps) on 4 vCPUs (Intel Xeon).", "r²SCAN relaxation, 8 runs: from 10 s (8 atoms, 294 k-points, spin-polarised, 5 steps) to 50 s (8 atoms, 1,728 k-points, spin-polarised, 4 steps) on 16 vCPUs, summing to 2.5 min.", "r²SCAN single point with band energies (4 atoms, 3,456 k-points, bands at 326 k-points, spin-polarised): 20 s on 16 vCPUs (Intel Xeon).", "r²SCAN single point with density of states (4 atoms, 2,662 k-points, spin-polarised): 13 s on 16 vCPUs (Intel Xeon).", "r²SCAN+SOC single point with density of states (4 atoms, 2,662 k-points): 56 s on 16 vCPUs (Intel Xeon).", "Together these used 87 vCPU-minutes."]}}